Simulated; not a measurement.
{"formula": "CdSc2Se4", "space_group": "Fd-3m", "property": "point defect", "of": {"defect": "Li on Cd's site"}, "method": {"name": "r²SCAN+rVV10 supercell at one k-point, searched from several starting structures in PBEsol, corrected for its size, and set against HSE06's band edges", "program": "VASP 6.6.1, with our DFT code for the band edges and the permittivity, and pydefect 0.10.1 for the correction", "known_error": "Twenty-four acceptors' levels were 0.26 eV from measured ones on average, and mostly too deep; formation energies were 0.5 eV off for Schottky and Frenkel pairs, nearly all in halides, and a like calculation of neutral oxygen vacancies was 0.8 eV off."}, "notes": ["Charges from +1 to −1 were calculated, in a supercell of 56 atoms whose images lie 11.2 Å apart. There, at one mean-value k-point, away from Γ, VASP relaxed nine defect structures with PBEsol, and then, with r²SCAN+rVV10, the best at each charge that the defect held. A relaxation stops, often at its first step in the second functional, once it is predicted to gain under 4 meV more in the first or 8 meV in the second, and that gain is counted. One that runs out of steps may have up to 50 meV left. The size correction (after Kumagai and Oba) uses a static permittivity of 15.5.", "Only the nearest neighbours are listed, so longer bonds may be left out."], "caution": "The crystal's structure or ground state is in some doubt; see the notes after the results.", "structure": {"origin_choice": 2, "cell": {"a": 11.229}, "sites": [["Cd", "8a", 0.125, 0.125, 0.125], ["Sc", "16d", 0.5, 0.5, 0.5], ["Se", "32e", 0.2596, 0.2596, 0.2596]], "relaxed_in": "r²SCAN+rVV10", "starting_structure": "a calculated one from the Materials Project"}, "values": {"host_band_gap_eV": 1.36, "stable_charges": [0, -1], "transition_levels": [{"charges": "0/-1", "above_valence_band_eV": 0.04, "below_conduction_band_eV": 1.31, "kind": "shallow acceptor"}], "formation_energy_with_fermi_level_at_valence_band_top_eV": {"+1": 1.26, "0": 0.9, "-1": 0.95}, "formation_energy_with_fermi_level_in_mid_gap_eV": 0.27, "growth_for_these_energies": {"favours_the_defect": "most", "chemical_potentials_from_elements_at_0_K_eV": {"Li": -2.41, "Cd": -1.47}, "in_equilibrium_with": ["elemental Se", "solid Sc₂Se₃ from the Materials Project", "solid LiScSe₂ from our own calculations"]}}, "ground_state": {"method": "r²SCAN+rVV10", "program": "our DFT code", "energy_above_hull_meV_per_atom": 0, "magnetic_order": "none"}, "notes_on_the_results": {"notes": ["Aligned by the mean electrostatic potential, HSE06's valence-band top lies 0.23 eV below r²SCAN+rVV10's, and its conduction-band bottom 0.27 eV above r²SCAN+rVV10's, whose gap is 0.86 eV with the supercell's settings. Unless it is said below, a deep level stays put while those edges move, so its depth changes by that edge's shift.", "The level (0/−1) is shallow: no deeper state of its hole was found by a search that began in PBEsol, and a hydrogen-like model with a calculated band mass of 0.78 free-electron masses binds it by roughly 0.044 eV. No positive state was found to be stable in the gap (though the crossing (+1/−1) lies only 0.16 eV inside the valence band).", "At a charge of −1, it has 4 Se at 2.56 to 2.59 Å, where Cd had 4 Se at 2.62 Å.", "At a charge of +1 it or the atoms near it can rearrange, but the best such structure that was found misses being stable by 0.36 eV where it comes nearest: it has 4 Se at 2.49 to 2.64 Å, where Cd had 4 Se at 2.62 Å, and 2 Se atoms have moved 0.8 Å off their sites, and two Se have formed a bond of 2.43 Å.", "With the Fermi level less than 0.41 eV below the conduction-band bottom its energy is below zero, so it would form until it had pushed the Fermi level back.", "The remaining notes are on the crystal's structure and ground state.", "At its size, the gap in r²SCAN+rVV10 is typically 20 to 40% too narrow, by our tests, and can be under half the real one."]}, "run_times": {"this_property": ["Our DFT code, r²SCAN single point, 2 runs (14 atoms): 6 s (3×3×3 k-mesh) and 10 s (5×5×5 k-mesh) on 4 vCPUs (AMD EPYC).", "Our DFT code, r²SCAN single point with band energies, 2 runs (14 atoms, 4×4×4 k-mesh): 10 s (bands at 2 k-points) and 20 s (bands at 32 k-points) on 4 vCPUs (AMD EPYC).", "Our DFT code, HSE06 single point (14 atoms, 4×4×4 k-mesh): 33 s on 16 vCPUs (AMD EPYC 9R45).", "Our DFT code, r²SCAN single point with band energies (14 atoms, 4×4×4 k-mesh, bands at 4 k-points): 5 s on 4 vCPUs (AMD EPYC 9R45).", "Our DFT code, r²SCAN DFPT Γ-point phonons, permittivity and Born charges with their ground state (14 atoms, 4×4×4 k-mesh, 6×6×6 k-mesh for the density and further k-points of its own for the field's response): 2.4 min on 4 vCPUs (Intel Xeon 6975P-C).", "pydefect, finite-size charge corrections, 8 runs: 2 s each on 4 vCPUs, summing to 16 s.", "Its runs, timed or not, include those on the perfect crystal, and any on an element, but not those behind its hull of competing phases."]}}